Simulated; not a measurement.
{"formula": "TiB", "space_group": "Pnma", "property": "dilute substitutional solute", "of": {"solute": "Ag"}, "method": {"name": "r²SCAN supercell, relaxed in a fixed cell and corrected for its strain", "program": "dft", "known_error": "In pure non-magnetic metals, plain r²SCAN missed 22 measured heats of solution by 0.13 eV on average and up to 0.5, 32 changes of volume by 0.6 Å³ and up to 3.8, with transition metals' the worst, and 18 bindings with a vacancy by 0.07 eV and up to 0.2, and all three heats at saturation were 0.3 to 0.7 eV too high; no compound was checked."}, "notes": ["One atom of Ag took the place of one of Ti or B in a supercell of 96 atoms that repeats every 11.0 Å, and the atoms were relaxed in the fixed cell. Each of two unlike sites was calculated."], "structure": {"cell": {"a": 6.102, "b": 3.048, "c": 4.557}, "sites": [["Ti", "4c", 0.1776, 0.25, 0.1225], ["B", "4c", 0.0301, 0.25, 0.5995]], "relaxed_in": "r²SCAN", "starting_structure": "a measured one from the Crystallography Open Database"}, "values": {"replaces": "Ti", "heat_of_solution_from_its_element_eV": 3.03, "chemical_potential_of_the_replaced_atom_for_that_heat_from_its_element_eV": -0.19, "heat_of_solution_at_saturation_eV": 3.03, "change_of_volume_Å3_per_solute_atom": 1.1}, "ground_state": {"method": "r²SCAN", "program": "dft", "energy_above_hull_meV_per_atom": 0, "magnetic_order": "none"}, "notes_on_the_results": {"notes": ["Its heat of solution on Ti is 3.03 eV, counted from fcc Ag (space group Fm-3m). That is for the growth of the host that favours the solute most, with a chemical potential, counted from the element at 0 K, of −0.19 eV for Ti, in equilibrium with solid Ti₃B₄ from the Materials Project. The heat would be 4.01 eV on B, in the growth that favours each. So those differences needn't be site preferences. The Ag prefers the site of Ti to that of B by 1.17 eV where the host is grown poorest in Ti, and the site of Ti to that of B by 0.78 eV where it is poorest in B. None of the compounds of Ag that were calculated would form first in that growth, so the heat at saturation is the same. The higher the heat at saturation, the less dissolves.", "With the Ag on Ti, relaxing moves the nearest atoms: 7 B by 0.07 Å outwards on average. The Ag ends 0.06 Å off the site, and as nearest neighbours has 7 B at 2.42 to 2.58 Å and 4 Ti at 2.87 Å. By the cell's stress and the host's bulk modulus, each atom of Ag would swell the crystal by 1.1 Å³, or 11% of a mean atom's volume. The Ag has next to no moment.", "On B the Ag would change the volume by +15.2 Å³, and has 2 B at 2.18 Å and 7 Ti at 2.48 to 2.62 Å.", "No site between the atoms was calculated. Each cell was relaxed again after the Ag had been pushed 0.3 Å off its place, so that no symmetry could hold it. That gained no more than 0.02 eV. A lower form may still have been missed. Zero-point motion and the entropy of vibrations are left out."]}, "run_times": {"this_property": ["Choice of a supercell: 2 s on 16 vCPUs (Intel Xeon).", "r²SCAN single point, 7 runs: from 7 s (8 atoms, 2,304 k-points) to 6.1 min (96 atoms, 192 k-points) on 16 vCPUs, summing to 17 min.", "r²SCAN relaxation in a fixed cell, 6 runs (96 atoms, 3×3×3 k-mesh): from 96 s (4 steps) to 2.9 min (6 steps) on 16 vCPUs (AMD EPYC), summing to 12 min.", "Together these used 7.9 vCPU-hours.", "Its runs, timed or not, include those on the perfect crystal, but not any shared ones behind its elements' energies and its competing phases."]}}